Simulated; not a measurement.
{"formula": "Ta4ZnC3", "space_group": "P6_3/mmc", "property": "optical response and colour of a metal", "method": {"name": "r²SCAN", "program": "dft", "known_error": "In our tests on 21 metals, its reflectance near 633 nm missed the measured one by 4 percentage points in the median, but by 19 to 28 in copper, TiN and AuAl₂, and in an earlier test by 38 in VN."}, "notes": ["The spectrum is that of independent particles, without local fields or spin–orbit coupling. The free electrons' damping isn't calculated, but taken as 0.1 eV. The transitions between bands are smeared by 0.1 eV, and their lifetimes, which would smooth peaks and dips, are left out.", "A reflectance is a flat surface's at normal incidence, and the colour is that of its mirror reflection in daylight. They and ε are means over polarisations. The film is free-standing and has that mean ε, and the sunlight is AM1.5G. The sphere is far smaller than the wavelength, and a value for a range is a mean over photon energy. The dip is the lowest clear local minimum from 390 to 750 nm, and its place is only rough."], "caution": "Some of these results are doubtful; see the notes after them.", "values": {"unscreened_plasma_energy_of_free_electrons_eV": null, "polarisation_of_plasmon_and_onset": "none, as they are those of the mean ε", "lowest_plasmon_eV": null, "interband_onset_eV": null, "reflectance_percent": {"450 nm": 59, "550 nm": 55, "633 nm": 52, "650 nm": 53}, "permittivity_at_633_nm": {"ε1": 6.7, "ε2": 23}, "dip_in_reflectance": {"wavelength_nm": 620, "reflectance_percent": 52}, "interband_ε2": {"0.5 eV": 45, "0.75 eV": 35, "1 eV": 38, "1.25 eV": 36, "1.5 eV": 39, "2 eV": 23, "3 eV": 15, "5 eV": 9.7}, "colour_CIELAB": {"L*": 79, "a*": -2, "b*": -3, "C*": 4}, "sunlight_absorbed_by_an_opaque_piece_percent": 43, "daylight_through_a_10_nm_film_percent": 16, "width_of_hyperbolic_range_eV": 0.0, "absorption_of_a_small_sphere_in_water_um2_per_um3": {"400 to 700 nm": 11, "700 to 1350 nm": 3.1}, "mean_interband_ε2_from_800_to_2500_nm": 38}, "structure": {"cell": {"a": 3.125, "c": 23.949}, "sites": [["Ta", "4e", 0, 0, 0.1591], ["Ta", "4f", "1/3", "2/3", 0.0559], ["Zn", "2c", "1/3", "2/3", 0.25], ["C", "2a", 0, 0, 0], ["C", "4f", "1/3", "2/3", 0.6096]], "relaxed_in": "r²SCAN", "starting_structure": "a calculated one from the Open Quantum Materials Database"}, "ground_state": {"method": "r²SCAN", "program": "dft", "energy_above_hull_meV_per_atom": 21, "magnetic_order": "none"}, "notes_on_the_results": {"notes": ["In this method it is a semimetal, whose few free carriers depend on how the Fermi level is smeared. Their plasma energy comes out about 1.5 eV (1.6 across c and 1.2 along c), which is too rough to count as a value, and the plasmon gets none either.", "Up to 8 eV, the mean ε₂ of the transitions between bands has a local peak of 30 at 2.4 eV. It is already over 1 at 0.3 eV, the lowest energy that is looked at, so no onset is given.", "At 633 nm, depending on the polarisation, it reflects 51% across c and 55% along c, a contrast of 5 points by the unrounded values.", "The absorption of a small sphere of it in water has no strong, clear peak between 0.5 and 5 eV, but rises to 45 μm² per μm³ by 5 eV. The sphere's plasmon needs ε₁ near −3.5 and a small ε₂.", "From 3.50 eV to 4.48 eV, ε₁ is negative for one polarisation and positive for another, and that is the widest of several such stretches. But to count as hyperbolic it has to be larger in size than ε₂ in both, and no such range is 0.05 eV wide. Within that stretch it comes nearest at 3.64 eV, where ε is −2.4 + 17i across c and 1.6 + 11i along c."]}, "run_times": {"this_property": ["r²SCAN single point with independent-particle optics (16 atoms, 392 k-points, 183 bands, k·p interpolation between the k-points): 2.8 min on 4 vCPUs (AMD EPYC)."]}}